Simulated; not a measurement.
{"formula": "Cs2PoO3", "space_group": "P-3", "property": "relaxed structure and formation energy", "method": {"name": "r²SCAN+rVV10", "program": "our DFT code", "known_error": "On compounds with a large volume per atom in our tests, it missed measured formation enthalpies by 0.06 eV per atom and volumes by 1.7% on average."}, "notes": ["A learned potential took the relaxation's first steps, and DFT finished it. No distortion of lower symmetry was looked for, except any that an order of spins or orbitals brings, so the crystal may be unstable against one.", "The values with spin–orbit coupling rest on a further run, with no atom moved. All the others leave it out. In our tests on six compounds, our DFT code and VASP differed by 0.01 eV per atom on average in the coupling's effect on the formation energy.", "The hull is built from a list of measured and predicted phases of these elements, in the same method. Most of those were relaxed by a learned potential and then loosely by DFT, which in a few left the potential's cell as it was.", "Without spin–orbit coupling, which lowers free atoms of Tl, Pb, Bi and Po, the cohesive energy is too high.", "The density takes Po's mass number as 209.", "A label such as Cs1 counts that element's sites, in the structure's order.", "The formation energy is relative to bcc Cs, simple cubic Po and O₂ molecules.", "Nearly all the compounds of Po from which the hull is built are copies of like elements' compounds, so a missing competing phase is likelier than usual.", "Polonium has no stable isotope, so this crystal is radioactive."], "caution": "Some of these results are doubtful; see the notes after them.", "structure": {"cell": {"a": 6.814, "c": 7.714}, "sites": [["Cs", "1a", 0, 0, 0], ["Cs", "1b", 0, 0, 0.5], ["Cs", "2d", "1/3", "2/3", 0.1148], ["Po", "2d", "1/3", "2/3", 0.6329], ["O", "6g", 0.1087, 0.3897, 0.7541]], "relaxed_in": "r²SCAN+rVV10", "before_relaxation": {"source": "a guess, made by putting other elements into another crystal's structure, with its cell estimated from like compounds, by learned potentials and a fit to DFT's volumes", "space_group": "P-3", "cell": {"a": 6.865, "c": 7.958}, "sites": [["Cs", "1a", 0, 0, 0], ["Cs", "1b", 0, 0, 0.5], ["Cs", "2d", "1/3", "2/3", 0.1261], ["Po", "2d", "1/3", "2/3", 0.6475], ["O", "6g", 0.1194, 0.3839, 0.7636]]}}, "values": {"formation_energy_eV_per_atom": -1.473, "energy_above_hull_meV_per_atom": 0, "cohesive_energy_eV_per_atom": 3.56, "band_gap_eV": 3.64, "gap_is_direct": false, "least_direct_gap_eV": 3.81, "density_g_per_cm3": 5.6, "volume_Å3_per_atom": 25.85, "magnetic_order": "none", "formation_energy_with_spin_orbit_eV_per_atom": -1.393, "band_gap_with_spin_orbit_eV": 3.57, "least_direct_gap_with_spin_orbit_eV": 3.74, "dimensions_of_bonding": 3, "is_polar": false, "nearest_neighbours_Å": {"Po–O": 1.97, "Cs–O": 3.01}, "neighbours": {"Cs1": "6 O at 3.04 Å [CsO₆ octahedron, angles 85 to 95°]", "Cs2": "6 O at 3.08 Å [CsO₆ octahedron, angles 84 to 96°]", "Cs3": "6 O (3 at 3.01 and 3 at 3.28 Å)", "Po": "3 O at 1.97 Å [PoO₃, with angles of 99°]", "O": "1 Po at 1.97 Å and 4 Cs at 3.01 to 3.28 Å"}, "shortest_distances_of_other_pairs_Å": {"Cs–Po": 3.72, "Cs–Cs": 3.86}, "lowest_mixture_of_other_formulas": [{"formula": "Cs4PoO4", "space_group": "P-1", "share_of_atoms": 0.5, "formation_energy_eV_per_atom": -1.444, "structure_is_by_analogy": true}, {"formula": "Cs2Po2O5", "space_group": "Pbca", "share_of_atoms": 0.5, "formation_energy_eV_per_atom": -1.4, "structure_is_by_analogy": true}], "energy_above_that_mixture_meV_per_atom": -52}, "notes_on_the_results": {"notes": ["Another structure of this formula, one built by analogy with a form of Cs₂TeO₃, in space group P321, lies 3 meV per atom above the crystal, which counts as a tie, and has nearly the same volume.", "The relaxed crystal is itself among the listed phases, one built by analogy with a form of K₂TeO₃.", "No moments survive from a start with parallel spins.", "The band gap is indirect, from A to a point near k = (0.33, 0.33, 0.31). The least direct gap lies at a point near k = (0.33, 0.33, 0.36). Here k is in the reciprocal axes of the conventional cell.", "Spin–orbit coupling narrows the gap in r²SCAN+rVV10 little, if at all. In our tests on such compounds of Pb, Bi or Po, that gap was typically 20 to 30% narrower than HSE06's, which may itself be too wide."]}, "run_times": {"relaxation_and_ground_state": ["The learned potential PET-MAD, first guess at the structure, which DFT may not use (12 atoms): 9 s on 4 vCPUs (AMD EPYC).", "Our DFT code, r²SCAN+rVV10 single point, 2 runs (12 atoms): 23 s (18 k-points) and 75 s (36 k-points, spin-polarised) on 4 vCPUs (Intel Xeon).", "Our DFT code, r²SCAN+rVV10 single point (12 atoms, 150 k-points): 5 s on 16 vCPUs (AMD EPYC).", "Our DFT code, r²SCAN+rVV10 relaxation (12 atoms, 36 k-points, 12 steps): 39 s on 16 vCPUs (AMD EPYC).", "Our DFT code, r²SCAN+rVV10 single point with band energies, 2 runs (12 atoms, 36 k-points): 5 s (bands at 49 k-points) and 15 s (bands at 32 k-points) on 16 vCPUs.", "Our DFT code, r²SCAN+rVV10 single point with band energies (12 atoms, 36 k-points, bands at 7 k-points): 29 s on 4 vCPUs (Intel Xeon).", "Our DFT code, r²SCAN+rVV10+SOC single point with band energies (12 atoms, 18 k-points, bands at 12 k-points): 54 s on 16 vCPUs (Intel Xeon).", "Together these used 41 vCPU-minutes."]}}